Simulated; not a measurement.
{"formula": "BaFeCr2O8", "space_group": "C2/m", "property": "relaxed structure and formation energy", "method": {"name": "r²SCAN+U (U = 2.5 eV on Fe and 1 eV on Cr)", "program": "dft", "known_error": "On oxides and halides with a U in our tests, it missed measured formation enthalpies by 0.03 eV per atom and volumes by 1% on average. Its competing phases and elements may have used any of our builds. Put on one zero, their energies agreed within 0.13 meV per atom in nine of ten, but about one magnetic run in fifty ended in another state."}, "notes": ["A learned potential took the relaxation's first steps, and DFT finished it. No distortion of lower symmetry was looked for, except any that an order of spins or orbitals brings, so the crystal may be unstable against one.", "The hull is built from a list of measured and predicted phases of these elements, in the same method. Most of those were relaxed by a learned potential and then loosely by DFT, which in a few left the potential's cell as it was.", "The energies of the metals with a U, and of O₂, F₂ and Cl₂, each have a shift that is fitted to measured formation enthalpies.", "A label such as O1 counts that element's sites, in the structure's order.", "The formation energy is relative to bcc Ba, Fe's fitted energy, Cr's fitted energy and O₂'s fitted energy.", "Our list of phases has no other structure of this formula, so none was compared.", "In our tests on oxides, the gap in r²SCAN with a U missed measured ones by 0.5 eV on average, and was about as often too wide as too narrow.", "r²SCAN+U can choose the wrong magnetic order, or give one to a crystal that really has none."], "caution": "Some of these results are doubtful; see the notes after them.", "structure": {"cell": {"a": 8.575, "b": 5.506, "c": 7.751, "beta": 95.17}, "sites": [["Ba", "2a", 0, 0, 0], ["Fe", "2c", 0, 0, 0.5], ["Cr", "4i", 0.3758, 0, 0.7149], ["O", "4i", 0.2342, 0, 0.5627], ["O", "4i", 0.3127, 0, 0.9083], ["O", "8j", 0.0163, 0.2515, 0.3033]], "relaxed_in": "r²SCAN+U (U = 2.5 eV on Fe and 1 eV on Cr)", "before_relaxation": {"source": "a calculated one, made by putting other elements into a structure from the Materials Project or the Crystallography Open Database and relaxing it with the learned potential PET-OMat", "space_group": "C2/m", "cell": {"a": 8.913, "b": 5.591, "c": 7.839, "beta": 92.8}, "sites": [["Ba", "2a", 0, 0, 0], ["Fe", "2c", 0, 0, 0.5], ["Cr", "4i", 0.3663, 0, 0.7193], ["O", "4i", 0.2282, 0, 0.5752], ["O", "4i", 0.3044, 0, 0.915], ["O", "8j", 0.0294, 0.2531, 0.302]]}}, "values": {"formation_energy_eV_per_atom": -2.08, "energy_above_hull_meV_per_atom": 56, "band_gap_eV": 0.57, "gap_is_direct": false, "least_direct_gap_eV": 0.73, "density_g_per_cm3": 3.87, "volume_Å3_per_atom": 15.19, "magnetic_order": "ferromagnetic", "kind_of_order_is_decided_in_this_method": false, "net_moment_μB_per_formula_unit": 4.0, "dimensions_of_bonding": 3, "is_polar": false, "nearest_neighbours_Å": {"Cr–O": 1.61, "Fe–O": 2.02, "Ba–O": 2.72}, "neighbours": {"Ba": "10 O (4 at 2.72, 2 at 2.84 and 4 at 3.23 Å)", "Fe": "6 O (2 at 2.02 and 4 at 2.07 Å) [FeO₆ octahedron, angles 84 to 96°]", "Cr": "4 O (1 at 1.61, 1 at 1.64 and 2 at 1.66 Å) [CrO₄ tetrahedron]", "O1": "1 Cr at 1.61 Å and 1 Fe at 2.02 Å (Cr–O–Fe 147°)", "O2": "1 Cr at 1.64 Å and 3 Ba (1 at 2.84 and 2 at 3.23 Å)", "O3": "1 Cr at 1.66 Å, 1 Fe at 2.07 Å (Cr–O–Fe 133°) and 1 Ba at 2.72 Å"}, "shortest_distances_of_other_pairs_Å": {"Fe–Cr": 3.44, "Ba–Cr": 3.63, "Ba–Fe": 3.88}, "lowest_mixture_of_other_formulas": [{"formula": "BaCrO4", "space_group": "Pnma", "share_of_atoms": 0.5, "formation_energy_eV_per_atom": -2.51, "structure_is_from": "the Materials Project"}, {"formula": "Fe2Cr3O12", "space_group": "Pbcn", "share_of_atoms": 0.236, "formation_energy_eV_per_atom": -1.631, "structure_is_from": "the Materials Project"}, {"formula": "Fe2O3", "space_group": "R-3c", "share_of_atoms": 0.139, "formation_energy_eV_per_atom": -1.703, "structure_is_from": "the Materials Project"}, {"formula": "CrO2", "space_group": "P4_2/mnm", "share_of_atoms": 0.125, "formation_energy_eV_per_atom": -2.077, "structure_is_from": "the Materials Project"}], "energy_above_that_mixture_meV_per_atom": 56}, "notes_on_the_results": {"notes": ["Through its 10 O, Ba shares edges with 6 Ba, 2 Fe and 4 Cr, and corners with 2 Cr. Through its 6 O, Fe shares edges with 2 Ba, and corners with 6 Cr. Through its 4 O, Cr shares edges with 2 Ba, and corners with 1 Ba and 3 Fe.", "The magnetic order is undecided, since the lowest states are too close to rank with confidence.", "The gap depends on the order: in r²SCAN+U and on the same k-points, another state, with opposed spins and no net moment, has a gap that is 0.05 eV wider.", "Occupations of the d shells' natural orbitals, out of 1 for each spin, with U = 1 eV on Cr and 2.5 eV on Fe: Fe, majority 0.99 × 3, 0.97, 0.96 and minority 0.84, 0.13, 0.12, 0.04 × 2; Cr, majority 0.47, 0.44, 0.43, 0.42, 0.41 and minority 0.45, 0.44 × 2, 0.42 × 2.", "The electrons with a U may settle in several states, and this is the lowest that a search found in this cell.", "The band gap is indirect, from a point near k = (0.74, 0, 0.13) to Γ. Both edges of the gap belong to the minority spin. The least direct gap within one spin lies at Γ. Here k is in the reciprocal axes of the conventional cell."]}, "run_times": {"relaxation_and_ground_state": ["The learned potential PET-OMat, first guess at the structure, which DFT may not use (12 atoms): 8 s on 4 vCPUs (Intel Xeon).", "r²SCAN+U single point, 2 runs (12 atoms, spin-polarised): 97 s (63 k-points) and 2.1 min (48 k-points) on 4 vCPUs (AMD EPYC).", "r²SCAN+U search for the lowest filling of the orbitals, 2 runs (12 atoms, 18 k-points, spin-polarised, light settings): 11 s to 4.0 min each on 4 vCPUs (AMD EPYC).", "r²SCAN+U single point, 8 runs (12 atoms): from 10 s (48 k-points, spin-polarised) to 22 s (120 k-points, spin-polarised, light settings) on 4 vCPUs (AMD EPYC), summing to 2.1 min.", "r²SCAN+U single point, 9 runs (spin-polarised): from 12 s (24 atoms, 60 k-points, light settings) to 45 s (48 atoms, 30 k-points, light settings) on 16 vCPUs (AMD EPYC), summing to 2.9 min.", "r²SCAN+U relaxation (12 atoms, 96 k-points, spin-polarised, 7 steps): 20 s on 16 vCPUs (AMD EPYC).", "r²SCAN+U single point with band energies, 2 runs (12 atoms, 240 k-points, spin-polarised): 17 s (bands at 15 k-points) and 34 s (bands at 219 k-points) on 16 vCPUs (AMD EPYC).", "Together these used 1.8 vCPU-hours."]}}